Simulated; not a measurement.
{"formula": "RbAg3ZrSe4", "space_group": "P-43m", "property": "spin–orbit splittings at the band edges", "method": {"name": "r²SCAN with spin–orbit coupling", "program": "dft", "known_error": "In our tests on 11 semiconductors with no atom heavier than tellurium, r²SCAN's split-off energies were typically 5% under the measured ones (in Carrier and Wei, arXiv:cond-mat/0403409), while its gaps are usually too narrow, and its spin splittings have had only one test against measurement (Sakano et al., arXiv:1205.3005)."}, "notes": ["The bands, and so the gap, were made self-consistent with spin–orbit coupling, with no atom moved.", "The remaining notes are on the crystal's structure and ground state.", "r²SCAN+rVV10 puts Cu's and Ag's filled d levels too high, so such a compound's gap is typically 0.6 to 1.1 eV too narrow, and can close."], "values": {"r²SCAN_gap_without_the_coupling_eV": 1.51, "r²SCAN_gap_with_the_coupling_eV": 1.49, "valence_top_at": "R", "conduction_bottom_at": "Γ", "valence_split_off_energy_eV": 0.053, "valence_spin_splitting_meV": 0, "conduction_spin_splitting_meV": 0, "conduction_spin_splitting_coefficient_α_eV_Å": "under 0.05"}, "structure": {"cell": {"a": 6.521}, "sites": [["Rb", "1a", 0, 0, 0], ["Ag", "3c", 0, 0.5, 0.5], ["Zr", "1b", 0.5, 0.5, 0.5], ["Se", "4e", 0.2769, 0.2769, 0.2769]], "relaxed_in": "r²SCAN+rVV10", "starting_structure": "a calculated one from the Open Quantum Materials Database"}, "ground_state": {"method": "r²SCAN+rVV10", "program": "dft", "energy_above_hull_meV_per_atom": 103, "magnetic_order": "none"}, "notes_on_the_results": {"notes": ["Without the coupling, the valence edge at R is a threefold level. With it, the edge there is fourfold, counting spins, and a twofold level lies 53 meV lower, which is the split-off energy.", "Without the coupling, the conduction edge isn't a threefold level that lies clear of the other bands, so it gets no split-off energy.", "Spins at the valence edge: the band's two branches lie within 1 meV of each other. At R the level is fourfold, or nearly, so no one linear coefficient describes it.", "Spins at the conduction edge: the band's two branches lie within 1 meV of each other. Near Γ they have no splitting that is linear in k, or one with a coefficient under 0.05 eV Å."]}, "run_times": {"this_property": ["r²SCAN single point, 2 runs (9 atoms): 5 s (32 k-points) and 17 s (128 k-points) on 4 vCPUs.", "r²SCAN single point with band energies, 2 runs (9 atoms, 32 k-points): 12 s (bands at 4 k-points) and 17 s (bands at 19 k-points) on 4 vCPUs (Intel Xeon).", "r²SCAN+SOC single point with band energies (9 atoms, 32 k-points, with a search for the band edges over many further k-points): 39 s on 16 vCPUs (Intel Xeon).", "Together these used 14 vCPU-minutes."]}}